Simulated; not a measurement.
{"formula": "Hf2Zr4C3P3", "space_group": "C2/c", "property": "plasma frequency and Fermi velocity", "method": {"name": "r²SCAN", "program": "The DFT code and BoltzTraP2 26.3.1", "known_error": "In our tests on 28 metals, its plasma frequencies missed the measured ones by 13% in the median and were mostly too high, most of all in the magnets Fe and FeSn, at 1.7 and 2.6 times the measured."}, "notes": ["BoltzTraP2 interpolated the bands from 1145 irreducible k-points. The sums over the Fermi surface are at 300 K, without spin–orbit coupling. The plasma frequency is Drude's, unscreened. All electrons are taken to have one mean free path λ, which isn't calculated. Correlations that make electrons heavier are left out."], "values": {"plasma_frequency_eV": 4.17, "rms_fermi_velocity_1e5_m_per_s": 5.01, "resistivity_times_mean_free_path_1e-16_ohm_m2": 14.6, "lowest_plasma_frequency_eV": 1.8, "highest_plasma_frequency_eV": 4.95, "resistivity_times_mean_free_path_along_best_axis_1e-16_ohm_m2": 10.3, "resistivity_times_mean_free_path_along_worst_axis_1e-16_ohm_m2": 82.7}, "structure": {"cell": {"a": 10.352, "b": 5.978, "c": 12.592, "beta": 105.9}, "sites": [["Hf", "8f", 0.049, 0.0835, 0.8963], ["Zr", "8f", 0.1184, 0.417, 0.1052], ["Zr", "8f", 0.2147, 0.4163, 0.3948], ["C", "4c", 0.25, 0.25, 0], ["C", "8f", 0.0819, 0.2457, 0.5], ["P", "4e", 0, 0.587, 0.25], ["P", "8f", 0.1647, 0.0813, 0.2498]], "relaxed_in": "r²SCAN", "starting_structure": "a calculated one from the Open Quantum Materials Database"}, "ground_state": {"method": "r²SCAN", "program": "dft", "energy_above_hull_meV_per_atom": 68, "magnetic_order": "none"}, "notes_on_the_results": {"notes": ["The plasma frequency is 4.95 eV along a, 4.94 along b and 1.80 normal to the ab plane, with a root mean square of 4.17. On their own k-mesh, these sums have 0.41 states per eV and atom at the Fermi level.", "The resistivity times λ is 10.3 × 10⁻¹⁶ Ω m² along a, 10.4 along b and 82.7 normal to the ab plane, with a harmonic mean of 14.6."]}, "run_times": {"this_property": ["r²SCAN single point with band energies, 8 runs (24 atoms, 144 k-points): from 39 s (bands at 61 k-points) to 2.4 min (bands at 320 k-points) on 16 vCPUs (Intel Xeon), summing to 12 min.", "BoltzTraP2, band interpolation and Boltzmann transport, 4 runs (24 atoms): from 4 s (10 bands, 61 irreducible k-points) to 9 s (10 bands, 1,145 irreducible k-points) on 4 vCPUs (AMD EPYC), summing to 23 s.", "Together these used 3.3 vCPU-hours."]}}